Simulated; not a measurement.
{"formula": "Cu2AlBS4", "space_group": "I-4", "property": "phonon spectrum", "method": {"name": "harmonic phonons by finite displacements in r²SCAN", "program": "The DFT code for the forces and phonopy 4.13 for the interpolation, with our own scripts for the force constants and sums", "known_error": "In our tests of r²SCAN on insulators without moments, the highest optical frequency at Γ, without any longitudinal shift, was typically 1.3% from the measured one (91 crystals) and the entropy at 298 K 1.2% (62), with nine in ten within about 6 and 4%, but one soft polar mode was 30% too low."}, "notes": ["The force constants are from frozen waves at 4 distinct wavevectors, on a superlattice that is at least 10 Å across.", "The LO–TO splitting is from Born charges and ε∞ found by perturbation theory with r²SCAN.", "The optical frequencies at Γ are without the shift of the longitudinal modes.", "The sums over the modes are given whether or not the crystal survives to each temperature, and leave out anharmonicity and thermal expansion.", "An instability between the calculated wavevectors could be missed, as could a weak one to a uniform strain.", "The Debye temperature is that of a Debye spectrum with the same mean frequency, and can lie far from the usual one, which rests on the sound waves.", "The dispersion's lines are in the reciprocal axes of the conventional cell, and run from Γ up to the wave that doubles the primitive cell. A point with * is interpolated, which is least sure for the lowest branches, and can make a real mode imaginary. At ζ = 0 the longitudinal modes have their shift for that direction.", "Wavevectors q are in the reciprocal axes of the conventional cell.", "The remaining notes are on the crystal's structure and ground state.", "r²SCAN puts Cu's and Ag's filled d levels too high, so such a compound's gap is typically 0.6 to 1.1 eV too narrow, and can close."], "structure": {"cell": {"a": 5.122, "c": 9.85}, "sites": [["Cu", "2a", 0, 0, 0], ["Cu", "2c", 0, 0.5, 0.25], ["Al", "2b", 0, 0, 0.5], ["B", "2d", 0, 0.5, 0.75], ["S", "8g", 0.2192, 0.2794, 0.6362]], "relaxed_in": "r²SCAN", "starting_structure": "a calculated one, made by putting other elements into a structure from the Materials Project or the Crystallography Open Database and relaxing it with the learned potential PET-OMat"}, "values": {"has_imaginary_modes": false, "highest_frequency_cm-1": 634, "optical_frequencies_at_gamma_cm-1": [91, 91, 111, 146, 166, 166, 249, 249, 302, 313, 313, 323, 333, 341, 411, 449, 449, 467, 602, 602, 604], "highest_longitudinal_frequency_at_gamma_cm-1": 631, "frequencies_at_zone_boundary_cm-1": {"q = (1/2, 1/2, 0)": [80, 86, 92, 94, 100, 105, 159, 181, 196, 226, 243, 273, 293, 294, 316, 339, 382, 393, 454, 465, 468, 616, 616, 630], "q = (1/2, 0, 1/2)": [81, 85, 100, 105, 114, 121, 161, 182, 205, 215, 239, 284, 297, 308, 318, 336, 348, 393, 455, 462, 475, 593, 616, 634], "q = (0, 0, 1)": [84, 84, 97, 97, 99, 112, 173, 173, 224, 239, 239, 254, 295, 295, 302, 317, 381, 385, 453, 453, 493, 626, 626, 630]}, "dispersion_cm-1": {"(ζ, 0, 0)": {"ζ = 0": [0, 0, 0, 91, 91, 111, 146, 166, 167, 249, 255, 302, 313, 314, 323, 333, 341, 411, 449, 464, 467, 602, 604, 631], "ζ = 1/4*": [58, 64, 86, 93, 99, 116, 149, 168, 171, 235, 250, 293, 306, 309, 326, 337, 347, 403, 453, 463, 469, 597, 607, 631], "ζ = 1/2*": [81, 90, 96, 105, 116, 123, 166, 179, 186, 219, 243, 282, 304, 310, 316, 331, 352, 391, 457, 462, 474, 595, 616, 632], "ζ = 3/4*": [85, 91, 95, 104, 107, 113, 173, 180, 207, 225, 242, 273, 299, 303, 314, 315, 368, 384, 456, 460, 482, 613, 623, 630], "ζ = 1": [84, 84, 97, 97, 99, 112, 173, 173, 224, 239, 239, 254, 295, 295, 302, 317, 381, 385, 453, 453, 493, 626, 626, 630]}, "(ζ, ζ, 0)": {"ζ = 0": [0, 0, 0, 91, 91, 111, 146, 166, 167, 249, 255, 302, 313, 314, 323, 333, 341, 411, 449, 464, 467, 602, 604, 631], "ζ = 1/8*": [37, 45, 71, 92, 94, 114, 148, 166, 169, 243, 250, 299, 304, 312, 326, 337, 345, 407, 451, 462, 469, 601, 606, 629], "ζ = 1/4*": [66, 77, 87, 96, 115, 120, 155, 167, 178, 227, 247, 289, 290, 306, 325, 342, 356, 401, 455, 460, 470, 600, 616, 625], "ζ = 3/8*": [80, 87, 89, 94, 105, 114, 160, 177, 193, 223, 244, 278, 285, 303, 317, 341, 372, 398, 455, 463, 469, 609, 619, 626], "ζ = 1/2": [80, 86, 92, 94, 100, 105, 159, 181, 196, 226, 243, 273, 293, 294, 316, 339, 382, 393, 454, 465, 468, 616, 616, 630]}, "(0, 0, ζ)": {"ζ = 0": [0, 0, 0, 91, 91, 111, 146, 166, 166, 249, 249, 312, 313, 313, 323, 334, 341, 411, 449, 449, 491, 602, 602, 628], "ζ = 1/4*": [33, 33, 52, 92, 92, 112, 148, 167, 167, 248, 248, 306, 310, 310, 319, 334, 348, 408, 450, 450, 491, 606, 606, 628], "ζ = 1/2*": [60, 60, 88, 94, 94, 114, 162, 168, 168, 245, 245, 293, 304, 304, 311, 329, 360, 400, 451, 451, 492, 614, 614, 629], "ζ = 3/4*": [78, 78, 96, 96, 98, 113, 171, 171, 196, 241, 241, 274, 298, 298, 305, 321, 372, 392, 452, 452, 493, 622, 622, 629], "ζ = 1": [84, 84, 97, 97, 99, 112, 173, 173, 224, 239, 239, 254, 295, 295, 302, 317, 381, 385, 453, 453, 493, 626, 626, 630]}}, "density_of_states": {"bin_width_cm-1": 40, "percent_of_modes": [0, 3, 21, 2, 10, 6, 5, 14, 7, 5, 1, 12, 1, 0, 1, 11]}, "mean_frequency_cm-1": 296, "mean_frequency_by_element_cm-1": {"Cu": 123, "Al": 331, "B": 560, "S": 307}, "debye_temperature_of_the_mean_frequency_K": 568, "widest_gap_cm-1": 100, "branch_groups": [{"branches": 6, "range_cm-1": [0, 124], "kinetic_energy_percent": {"Cu": 80, "S": 17}}, {"branches": 12, "range_cm-1": [146, 411], "kinetic_energy_percent": {"S": 75, "Al": 12, "Cu": 10}}, {"branches": 3, "range_cm-1": [449, 493], "kinetic_energy_percent": {"S": 53, "Al": 46}}, {"branches": 3, "range_cm-1": [593, 634], "kinetic_energy_percent": {"B": 85, "S": 13}}], "zero_point_energy_meV_per_atom": 55.0, "vibrational_free_energy_meV_per_atom": {"50 K": 55, "100 K": 53, "200 K": 41, "298 K": 21, "600 K": -80, "1000 K": -269}, "vibrational_entropy_J_per_K_mol_atoms": {"50 K": 1.9, "100 K": 6.6, "200 K": 15.9, "298 K": 23.5, "600 K": 39.1, "1000 K": 51.4}, "isochoric_heat_capacity_J_per_K_mol_atoms": {"50 K": 4.2, "100 K": 9.8, "200 K": 17.1, "298 K": 20.5, "600 K": 23.6, "1000 K": 24.5}, "isochoric_specific_heat_at_298_K_J_per_g_K": 0.56, "mean_on_site_force_constant_N_per_m": {"Cu": 71, "Al": 207, "B": 213, "S": 205}, "rms_displacement_along_one_axis_at_298_K_Å": {"Cu": 0.107, "Al": 0.081, "B": 0.08, "S": 0.077}, "rms_displacement_along_one_axis_at_0_K_Å": {"Cu": 0.05, "Al": 0.05, "B": 0.058, "S": 0.046}, "rms_displacement_by_axis_at_298_K_Å": {"Cu": {"c": 0.109, "perpendicular to c": 0.106}, "Al": {"c": 0.078, "perpendicular to c": 0.082}, "B": {"c": 0.08, "perpendicular to c": 0.081}, "S": {"c": 0.079, "perpendicular to c": 0.077}}}, "ground_state": {"method": "r²SCAN", "program": "dft", "energy_above_hull_meV_per_atom": 12, "magnetic_order": "none"}, "notes_on_the_results": {"notes": ["The zone's boundary is listed only where a wave doubles the cell. The softest mode there has 83% of its kinetic energy on Cu and 16% on S. Cu moves furthest."]}, "run_times": {"this_property": ["r²SCAN single point, 15 runs (8 atoms, 6×6×6 k-mesh): 12 to 27 s each on 4 vCPUs (AMD EPYC), summing to 5.0 min.", "r²SCAN single point, 44 runs (16 atoms, 108 k-points): 11 to 18 s each on 16 vCPUs (AMD EPYC), summing to 10 min.", "r²SCAN DFPT permittivity and Born charges with their ground state (8 atoms, 128 k-points, further k-points of its own for the field's response): 10 s on 16 vCPUs (AMD EPYC).", "phonopy, phonon spectrum and thermal properties from given force constants (8 atoms): 3 s on 4 vCPUs (AMD EPYC).", "phonopy, phonon density of states from given force constants (8 atoms): 2 s on 4 vCPUs (AMD EPYC).", "phonopy, phonon dispersion from given force constants (8 atoms): 2 s on 4 vCPUs (AMD EPYC).", "Together these used 3.1 vCPU-hours."]}}